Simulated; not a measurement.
{"formula": "Ni12PtSb3", "space_group": "P4/mmm", "property": "electric field gradients and quadrupole couplings", "method": {"name": "r²SCAN", "program": "dft", "known_error": "In our tests on 74 crystals, none a known magnet or with a U, 83 quadrupole couplings lay typically 10% from the measured ones, but small ones can be far off, and in four salts with nearly degenerate d orbitals Fe's Mössbauer splittings were mostly 1.6 to 3 times too large."}, "notes": ["Spin–orbit coupling is left out, which can move the gradients at and beside Pt and Sb. In our tests it moved some heavy elements' by next to nothing, and Bi's in Bi₂Se₃ by over half.", "The gradients are those of the magnetic state, whose order, uneven filling of the orbitals or slight distortion can give a site a gradient or an asymmetry that the structure's symmetry forbids.", "The remaining notes are on the crystal's structure and ground state.", "r²SCAN can give a metal moments that are too large, or that the real one lacks, and can choose the wrong order."], "caution": "Some of these results are doubtful; see the notes after them.", "structure": {"cell": {"a": 3.674, "c": 14.695}, "sites": [["Ni", "1a", 0, 0, 0], ["Ni", "1b", 0, 0, 0.5], ["Ni", "2g", 0, 0, 0.2519], ["Ni", "4i", 0, 0.5, 0.1214], ["Ni", "4i", 0, 0.5, 0.3745], ["Pt", "1c", 0.5, 0.5, 0], ["Sb", "1d", 0.5, 0.5, 0.5], ["Sb", "2h", 0.5, 0.5, 0.2448]], "relaxed_in": "r²SCAN", "starting_structure": "a calculated one from the Alexandria database"}, "values": {"sites": null}, "ground_state": {"method": "r²SCAN", "program": "dft", "energy_above_hull_meV_per_atom": 55, "magnetic_order": "ferromagnetic", "kind_of_order_is_decided_in_this_method": false}, "notes_on_the_results": {"notes": ["The gradients are for atoms at rest. Vzz is the tensor's principal value of largest size, in 10²¹ V/m², and η its asymmetry. A site's number counts its element's sites in the structure's order. None is given as a value, since a gradient at Pt didn't settle.", "The gradient at Pt didn't settle, since its Vzz of about −0.22 changes by 0.19 on a coarser mesh of k-points.", "Vzz at other sites: Ni1 −0.30, Ni2 −5.66, Ni3 −5.93, Ni4 +1.99, Ni5 −5.53, Sb1 +0.63, Sb2 +0.02. Vzz at Ni1 is unsure, since it changes much with the k-points.", "At another element's site that isn't called unsure, a coarser mesh of k-points may change the gradient by up to a quarter, or by 0.04 × 10²¹ V/m² where it is small.", "The remaining notes are on the crystal's structure and ground state.", "The magnetic order is undecided, since the lowest states are too close to rank with confidence."]}, "run_times": {"this_property": ["r²SCAN single point with electric field gradients, 2 runs (16 atoms, spin-polarised, 800 eV cutoff): 2.9 min (484 k-points) and 5.5 min (864 k-points) on 16 vCPUs (Intel Xeon)."]}}